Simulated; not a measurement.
{"formula": "SrAgW2O8", "space_group": "P-1", "property": "band gap and magnetic moments under pressure", "method": {"name": "r²SCAN, from cells of slightly less and more volume with the shape and atoms relaxed, at 0 K", "program": "dft", "known_error": "In our tests of r²SCAN on nine mostly stiff crystals without moments, the gap's dE/d ln V was on average 1.0 eV from the measured one and its dE/dP 7 meV per GPa, though a soft crystal's error per GPa can be many times that, and those tests say nothing of a magnet's slopes."}, "notes": ["The slopes leave out spin–orbit coupling, which can change them.", "The remaining notes are on the crystal's structure and ground state.", "r²SCAN can choose the wrong magnetic order, or give one to a crystal that really has none."], "caution": "Some of these results are doubtful; see the notes after them.", "values": {"gap_slope_with_pressure_meV_per_GPa": 15.2, "gap_slope_with_log_volume_eV": -0.8, "least_direct_gap_slope_with_log_volume_eV": -0.26, "log_moment_slope_with_log_volume": -0.09, "hydrostatic_bulk_modulus_GPa": 52.5}, "structure": {"cell": {"a": 4.992, "b": 6.269, "c": 6.239, "alpha": 68.28, "beta": 89.06, "gamma": 69.02}, "sites": [["Ag", "1a", 0, 0, 0], ["Sr", "1f", 0.5, 0, 0.5], ["W", "2i", 0.2526, 0.4841, 0.831], ["O", "2i", 0.1312, 0.3187, 0.1751], ["O", "2i", 0.2343, 0.2253, 0.7769], ["O", "2i", 0.2946, 0.6813, 0.5599], ["O", "2i", 0.3541, 0.6919, -0.0003]], "relaxed_in": "r²SCAN", "starting_structure": "a calculated one from the Alexandria database"}, "ground_state": {"method": "r²SCAN", "program": "dft", "energy_above_hull_meV_per_atom": 41, "band_gap_eV": 0.42, "band_gap_with_spin_orbit_eV": 0.42, "magnetic_order": "antiferromagnetic"}, "notes_on_the_results": {"notes": ["With 2% less and more volume (steps of 0.02 in ln V), and the shape and atoms relaxed, in the same magnetic order, the pressure changes by +1.10 and −1.00 GPa, which is a bulk modulus of 52.5 GPa. Each 1% of volume changes a by 0.05%, b by 0.07% and c by 0.88%, and the angles too.", "The r²SCAN gap changes by +16 meV when squeezed and by −16 meV when stretched, so dE/d ln V is −0.80 eV and dE/dP is 15.2 meV per GPa.", "The least direct gap changes by +5 meV when squeezed and by −5 meV when stretched, so its dE/d ln V is −0.26 eV and its dE/dP is 4.9 meV per GPa.", "The integral of the spin density's size, which is 0.07 μB per atom, changes by +0.15% when squeezed and by −0.19% when stretched, so d ln m/d ln V is −0.09.", "A slope of under 1 eV in the volume is within the method's error, so even its sign is unsure.", "The remaining notes are on the crystal's structure and ground state.", "Without a U, the gap in r²SCAN of a compound with moments on an open d shell can be several times too narrow."]}, "run_times": {"this_property": ["r²SCAN relaxation in a fixed cell, 9 runs (24 atoms, 120 k-points, spin-polarised): from 60 s (3 steps) to 99 s (6 steps) on 16 vCPUs (AMD EPYC), summing to 12 min.", "r²SCAN single point with band energies, 3 runs (24 atoms, 120 k-points, spin-polarised): from 38 s to 56 s (both of those: bands at 94 k-points) on 16 vCPUs (AMD EPYC), summing to 2.3 min.", "Together these used 3.9 vCPU-hours."]}}